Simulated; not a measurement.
{"formula": "SrAu3In6", "space_group": "P2_1/m", "property": "Mössbauer parameters", "of": {"nucleus": "197Au"}, "method": {"name": "r²SCAN", "program": "dft", "known_error": "Those of linear gold(I) were 11 to 38% too small, and those of square-planar gold(III) up to 1.9 mm/s off, most of all where the measured one is near zero."}, "notes": ["Spin–orbit coupling is left out, which can move the gradients at and beside Au and In. In our tests it moved some heavy elements' by next to nothing, and Bi's in Bi₂Se₃ by over half.", "The line was fitted to shifts from −1.47 to +2.45 mm/s, so one outside that range may be further off."], "caution": "Some of these results are doubtful; see the notes after them.", "values": {"sites": {"Au1": {"isomer_shift_mm_per_s": null, "quadrupole_splitting_mm_per_s": 0.5, "Vzz_1e21_V_per_m2": 4.48, "asymmetry": 0.52, "Vzz_axis": "along a"}, "Au2": {"isomer_shift_mm_per_s": null, "quadrupole_splitting_mm_per_s": 0.85, "Vzz_1e21_V_per_m2": 8.01, "asymmetry": 0.16, "Vzz_axis": "along c"}, "Au3": {"isomer_shift_mm_per_s": null, "quadrupole_splitting_mm_per_s": 1.24, "Vzz_1e21_V_per_m2": 11.5, "asymmetry": 0.32, "Vzz_axis": "towards a neighbouring In"}}}, "structure": {"cell": {"a": 10.086, "b": 4.62, "c": 10.441, "beta": 90.1}, "sites": [["Sr", "2e", 0.1004, 0.25, 0.2505], ["Au", "2e", 0.1244, 0.25, 0.6464], ["Au", "2e", 0.4799, 0.25, 0.319], ["Au", "2e", 0.7987, 0.25, 0.9669], ["In", "2e", 0.095, 0.25, 0.9159], ["In", "2e", 0.3919, 0.25, 0.5736], ["In", "2e", 0.4066, 0.25, 0.0514], ["In", "2e", 0.6624, 0.25, 0.7259], ["In", "2e", 0.7398, 0.25, 0.2343], ["In", "2e", 0.8757, 0.25, 0.5113]], "relaxed_in": "r²SCAN", "starting_structure": "a calculated one from the Alexandria database"}, "ground_state": {"method": "r²SCAN", "program": "dft", "energy_above_hull_meV_per_atom": 51, "magnetic_order": "none"}, "notes_on_the_results": {"notes": ["The parameters are for atoms at rest. Velocities are for the γ ray of 77.3 keV. The splitting has the sign of eQVzz, for the ground level's tabulated quadrupole moment Q of +547 mb (Stone, IAEA, INDC(NDS)-0833, 2021). A site's number counts its element's sites in the structure's order.", "At Au1 the isomer shift comes out as +3.75 mm/s.", "At Au1, a coarser mesh of k-points changes the quadrupole splitting by 0.03 mm/s.", "At Au2 the isomer shift comes out as +3.97 mm/s.", "At Au3 the isomer shift comes out as +3.74 mm/s.", "By Löwdin's projections in the DFT code, Au1's d orbitals hold 9.60 electrons, and dxy + dx²−y² − (dxz + dyz)/2 − dz² is −0.01, with z along the axis of Vzz; Au2's d orbitals hold 9.61 electrons, and dxy + dx²−y² − (dxz + dyz)/2 − dz² is −0.01, with z along the axis of Vzz; Au3's d orbitals hold 9.63 electrons, and dxy + dx²−y² − (dxz + dyz)/2 − dz² is −0.04, with z along the axis of Vzz. These counts move charge from anions to cations, so they compare only between sites with like neighbours, and to about 0.03 electron. A positive imbalance makes Vzz more positive, but uneven p orbitals, which aren't counted, often outweigh it.", "The isomer shift is against a source in Pt, from the density at the nucleus by a straight line that is fitted to the measured shifts of 12 sites. It misses those by nearly a fifth of their range, so the shift isn't given as a value."]}, "run_times": {"this_property": ["r²SCAN single point with electric field gradients (20 atoms, 400 k-points): 95 s on 16 vCPUs (Intel Xeon).", "r²SCAN single point with electric field gradients on a coarser k-mesh as a check (20 atoms, 192 k-points): 3.0 min on 4 vCPUs (Intel Xeon).", "r²SCAN single point (20 atoms, 192 k-points): 42 s on 16 vCPUs (Intel Xeon).", "Together these used 49 vCPU-minutes."]}}